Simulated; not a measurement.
{"formula": "C19H13ClO", "space_group": "Pc", "property": "relaxed structure and formation energy", "method": {"name": "r²SCAN+rVV10", "program": "dft", "known_error": "On molecular and organic crystals with hydrogen in our tests, none with a Hubbard U, it put 14 formation energies 0.1 eV per atom below their measured enthalpies, and made volumes 5% too small, on average. Its competing phases and elements may have used any of our builds. Put on one zero, their energies agreed within 0.13 meV per atom in nine of ten, but about one magnetic run in fifty ended in another state."}, "notes": ["The hull is built from a list of measured and predicted phases of these elements, in the same method. Most of those were relaxed by a learned potential and then loosely by DFT, which in a few left the potential's cell as it was.", "The formation energy leaves out zero-point energy, which matters with so much hydrogen.", "The cohesive energy is relative to free atoms, and not to free molecules.", "An organic compound can lie far above the hull and still keep, since its bonds change only over high barriers.", "The groups are judged by their atoms' distances, and leave out bonds to metals.", "A label such as C1 counts that element's sites, in the structure's order.", "The formation energy is relative to graphite, H₂ molecules, O₂ molecules and Cl₂ molecules.", "Our list of phases has no other structure of this formula, so none was compared.", "In a crystal of molecules, the gap in r²SCAN+rVV10 was typically 35 to 45% narrower than by G₀W₀ in our tests."], "values": {"formation_energy_eV_per_atom": -0.034, "energy_above_hull_meV_per_atom": 203, "cohesive_energy_eV_per_atom": 5.36, "band_gap_eV": 2.21, "gap_is_direct": false, "least_direct_gap_eV": 2.24, "density_g_per_cm3": 1.41, "volume_Å3_per_atom": 10.12, "magnetic_order": "none", "covalent_groups_of_non_metals_per_formula_unit": {"C19H13ClO": 1}, "dimensions_of_bonding": 0, "is_polar": true, "nearest_neighbours_Å": {"C–H": 1.08, "C–O": 1.23, "C–C": 1.35, "C–Cl": 1.74}, "neighbours": {"C1, C3, C4, C6, C7, C8, C9, C11, C12, C14, C15, C16 and C18": "1 H at 1.08 to 1.09 Å and 2 C at 1.35 to 1.47 Å (C–C–C 118 to 126°)", "C2, C5, C13 and C19": "3 C at 1.38 to 1.49 Å", "C10": "2 C at 1.39 Å (122° apart) and 1 Cl at 1.74 Å", "C17": "1 O at 1.23 Å and 2 C at 1.47 and 1.49 Å", "H1, H2, H3, H4, H5, H6, H7, H8, H9, H10, H11, H12 and H13": "1 C at 1.08 to 1.09 Å", "O": "1 C at 1.23 Å", "Cl": "1 C at 1.74 Å"}, "lowest_mixture_of_other_formulas": [{"formula": "C", "share_of_atoms": 0.485}, {"formula": "CH4", "space_group": "I-43m", "share_of_atoms": 0.368, "formation_energy_eV_per_atom": -0.258, "structure_is_from": "the Materials Project"}, {"formula": "(H3O)Cl", "space_group": "R3m", "share_of_atoms": 0.147, "formation_energy_eV_per_atom": -0.969, "structure_is_from": "the Materials Project"}], "energy_above_that_mixture_meV_per_atom": 203}, "structure": {"cell": {"a": 11.837, "b": 7.906, "c": 7.394, "beta": 96.25}, "sites": [["C", "2a", 0, 0.0022, 0], ["C", "2a", 0.0212, 0.2855, 0.393], ["C", "2a", 0.0433, 0.4159, 0.8279], ["C", "2a", 0.1158, 0.0076, 0.0673], ["C", "2a", 0.1378, 0.2811, 0.4676], ["C", "2a", 0.1572, 0.421, 0.9037], ["C", "2a", 0.1833, 0.1312, 0.5506], ["C", "2a", 0.2045, 0.4295, 0.4677], ["C", "2a", 0.4667, 0.0911, 0.395], ["C", "2a", 0.5123, 0.0656, 0.9465], ["C", "2a", 0.5326, 0.2341, 0.435], ["C", "2a", 0.6215, 0.0825, 0.0345], ["C", "2a", 0.642, 0.2228, 0.5287], ["C", "2a", 0.6853, 0.0614, 0.5761], ["C", "2a", 0.7071, 0.3759, 0.5697], ["C", "2a", 0.8035, 0.3898, 0.6836], ["C", "2a", 0.8633, 0.447, 0.2052], ["C", "2a", 0.9543, 0.1397, 0.4128], ["C", "2a", 0.9762, 0.4406, 0.3145], ["H", "2a", 0.0102, 0.2974, 0.7712], ["H", "2a", 0.1503, 0.1202, 0.1365], ["H", "2a", 0.2073, 0.3063, 0.9069], ["H", "2a", 0.2719, 0.131, 0.607], ["H", "2a", 0.2929, 0.4236, 0.5255], ["H", "2a", 0.382, 0.1009, 0.3238], ["H", "2a", 0.4989, 0.3577, 0.394], ["H", "2a", 0.6571, 0.2058, 0.0694], ["H", "2a", 0.6749, 0.4902, 0.5], ["H", "2a", 0.7707, 0.0472, 0.6436], ["H", "2a", 0.8376, 0.2826, 0.7627], ["H", "2a", 0.8654, 0.1425, 0.3614], ["H", "2a", 0.9461, 0.1101, 0.0204], ["O", "2a", 0.8228, 0.3191, 0.1276], ["Cl", "2a", 0.4321, 0.248, 0.9004]], "relaxed_in": "r²SCAN+rVV10", "before_relaxation": {"source": "a measured one from the Crystallography Open Database", "space_group": "Pc", "cell": {"a": 12.039, "b": 8.054, "c": 7.847, "beta": 98.09}, "sites": [["C", "2a", 0, 0.0015, 0], ["C", "2a", 0.0196, 0.2793, 0.3971], ["C", "2a", 0.0431, 0.431, 0.8237], ["C", "2a", 0.1135, 0.0057, 0.0691], ["C", "2a", 0.1348, 0.2754, 0.4733], ["C", "2a", 0.1556, 0.4349, 0.9009], ["C", "2a", 0.1783, 0.1292, 0.5562], ["C", "2a", 0.1999, 0.4207, 0.4696], ["C", "2a", 0.468, 0.1055, 0.4095], ["C", "2a", 0.5105, 0.0472, 0.9644], ["C", "2a", 0.5335, 0.2456, 0.4473], ["C", "2a", 0.617, 0.062, 0.0562], ["C", "2a", 0.6406, 0.2361, 0.5414], ["C", "2a", 0.6803, 0.0798, 0.5934], ["C", "2a", 0.7071, 0.3868, 0.5793], ["C", "2a", 0.8022, 0.4027, 0.6873], ["C", "2a", 0.8629, 0.4368, 0.209], ["C", "2a", 0.954, 0.1362, 0.4146], ["C", "2a", 0.9758, 0.4299, 0.3152], ["H", "2a", 0.0131, 0.3319, 0.7769], ["H", "2a", 0.1442, 0.101, 0.1237], ["H", "2a", 0.1994, 0.3395, 0.905], ["H", "2a", 0.2536, 0.1256, 0.6031], ["H", "2a", 0.2754, 0.4175, 0.5156], ["H", "2a", 0.3963, 0.1144, 0.3481], ["H", "2a", 0.5054, 0.3486, 0.4089], ["H", "2a", 0.6454, 0.1656, 0.0922], ["H", "2a", 0.6799, 0.4825, 0.5215], ["H", "2a", 0.7518, 0.0703, 0.6553], ["H", "2a", 0.8312, 0.311, 0.7506], ["H", "2a", 0.8787, 0.1355, 0.3676], ["H", "2a", 0.955, 0.0934, 0.012], ["O", "2a", 0.8222, 0.3125, 0.1328], ["Cl", "2a", 0.4306, 0.2252, 0.9173]]}}, "measured": ["Measured at 295 K: a = 12.039 Å, b = 8.054 Å, c = 7.847 Å and β = 98.09° (Dutkiewicz et al., Acta Crystallographica E, 2009; COD 2224208). The relaxed volume is 8.7% smaller. In the measured cell, the relaxed fractional coordinates put every atom but H within 0.21 Å of its measured place, and every H within 0.38 Å. A measured place of H is often rough, above all where it was found with X-rays, which hardly see H and put it too near the atom that it is bonded to."], "notes_on_the_results": {"notes": ["DFT reaches this structure both by itself and after a learned potential has taken the relaxation's first steps. No distortion of lower symmetry was looked for, except any that an order of spins or orbitals brings, so the crystal may be unstable against one.", "Its volume ends 9% smaller than in the measured structure from which it began. The calculation leaves out thermal and zero-point expansion.", "The strongest bonds, judged by their lengths, form separate C₁₉H₁₃OCl groups, and the shortest contact between those is H–O at 2.16 Å. Between atoms other than H it is C–O at 3.05 Å.", "No moments survive from a start with parallel spins.", "The band gap is indirect, from Γ to the zone-boundary point k = (0.5, 0.5, 0). The least direct gap lies at the zone-boundary point k = (0.5, 0, 0). Here k is in the reciprocal axes of the conventional cell."]}, "run_times": {"relaxation_and_ground_state": ["The learned potential PET-MAD, first guess at the structure, which DFT may not use (68 atoms): 47 s on 4 vCPUs (AMD EPYC).", "r²SCAN+rVV10 single point, 2 runs (68 atoms, 12 k-points, spin-polarised): 32 to 34 s each on 16 vCPUs (Intel Xeon).", "r²SCAN+rVV10 relaxation, 5 runs (68 atoms): from 15 s (18 k-points, 2 steps) to 67 s (12 k-points, 13 steps) on 16 vCPUs, summing to 3.5 min.", "r²SCAN+rVV10 single point with band energies, 2 runs (68 atoms, 18 k-points): 55 s (bands at 69 k-points) and 57 s (bands at 42 k-points) on 16 vCPUs (Intel Xeon).", "Together these used 1.8 vCPU-hours."]}}